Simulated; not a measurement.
{"formula": "Au3SnBi3", "space_group": "R-3", "property": "orbital make-up of the electronic states", "method": {"name": "r²SCAN+rVV10, with Löwdin's projections of the states", "program": "our DFT code", "known_error": "In our tests on 61 crystals, our DFT code and VASP agreed within 0.05 eV on a centre and 1 point on a share nine times in ten, but another choice of orbitals often changes a share by 10 to 60% of itself, and typically moves a centre by 0.1 eV, or by 0.3 for an early metal's d and 0.7 for a metal's p."}, "notes": ["Our DFT code projects the states on free atoms' orbitals, made orthogonal by Löwdin's method, and our own script averages over energy, so counts and shares are approximate.", "A shell's centre is the mean energy of the middle 80% of its filled states, over all its element's atoms, and its marks are the means around their 10% and 90% points. Its count includes its share of the bonds, so a formally empty shell has one too.", "Energies are from the Fermi level, and states are counted down to −12 eV, or −17 for Sn 5s, Sn 5p, Bi 6s and Bi 6p. A shell may have gaps between its marks, so its centre is a mean and needn't be a level. Weight in a distant band can pull a mark far out, and the centre too.", "Densities of states are of both spins, and are converged to about 5%, except beside narrow peaks and in dips. Those at the Fermi level are averaged over about 0.1 eV, so beside a steep edge they take in its tail.", "The rest of the states lies in shells that aren't named, such as most elements' outer s, or in no orbital, as between the atoms. Most metals' empty p shells aren't projected on, so their neighbours' counts and shares take in part of that weight.", "These states are calculated without spin–orbit coupling, which would split Au 5d, Bi 6p and Sn 5p."], "structure": {"cell": {"a": 8.669, "c": 16.829}, "sites": [["Au", "18f", 0.0171, 0.4305, 0.073], ["Sn", "6c", 0, 0, 0.3125], ["Bi", "18f", 0.0432, 0.7784, 0.0973]], "relaxed_in": "r²SCAN+rVV10", "starting_structure": "a calculated one from the Alexandria database"}, "values": {"filled_shells": {"Au 5d": {"electrons_per_atom": 9.6, "centre_eV": -5.0, "lower_mark_eV": -6.1, "upper_mark_eV": -3.7}, "Sn 5s": {"electrons_per_atom": 1.8, "centre_eV": -7.07, "lower_mark_eV": -9.0, "upper_mark_eV": -1.8}, "Sn 5p": {"electrons_per_atom": 2.6, "centre_eV": -3.59, "lower_mark_eV": -7.4, "upper_mark_eV": -0.6}, "Bi 6s": {"electrons_per_atom": 1.9, "centre_eV": -11.04, "lower_mark_eV": -12.4, "upper_mark_eV": -4.8}, "Bi 6p": {"electrons_per_atom": 3.2, "centre_eV": -3.1, "lower_mark_eV": -6.4, "upper_mark_eV": -0.6}}, "states_at_the_fermi_level_per_eV_per_atom": 0.41, "mean_states_per_eV_per_atom_in_ranges_from_the_fermi_level": {"−1.5 to 0 eV": 0.44, "−0.3 to 0 eV": 0.35, "0 to 0.3 eV": 0.46, "0 to 1.5 eV": 0.46}, "shares_at_the_fermi_level_percent": {"Bi 6p": 54, "Sn 5p": 18, "Au 5d": 10, "Sn 5s": 3, "Bi 6s": 3, "the rest": 12}, "states_at_the_fermi_level_per_eV_per_atom_of_its_element": {"Au 5d": 0.098, "Sn 5s": 0.084, "Sn 5p": 0.53, "Bi 6s": 0.024, "Bi 6p": 0.52}}, "ground_state": {"method": "r²SCAN+rVV10", "program": "our DFT code", "energy_above_hull_meV_per_atom": 94, "magnetic_order": "none"}, "notes_on_the_results": {"notes": ["Within 1.5 eV of the Fermi level the density of states, per eV and atom and averaged over about 0.1 eV, is highest (0.55) at +1.40 eV. Within 1.5 eV of the Fermi level it is lowest (0.34) at −0.15 eV."]}, "run_times": {"this_property": ["Our DFT code, r²SCAN+rVV10 single point with density of states (14 atoms, 5×5×5 k-mesh, 10×10×10 k-mesh for the density of states): 88 s on 16 vCPUs (Intel Xeon)."]}}